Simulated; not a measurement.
{"series": "Knocking atoms off Si(111), with one H on each top Si atom, then modified (H replaced by Br: 3 in the cell, or 2.6 per nm²), along the normal", "what_changes": "the kicked atoms", "about": "These values are gathered from the members' own records, and the series may have further members that aren't given here. A pair of members is compared in the methods that have both. The methods disagree on it if two put it in opposite orders, each by more than any stated margin, and it's otherwise too close to tell if one is within that margin. Signs are counted likewise. A percentage is null where the mean size is within the margin. Agreement between methods doesn't show that they're right.", "quantities": [{"quantity": "the least kick that takes it off, in eV", "methods_and_checks": ["Molecular dynamics in r²SCAN in VASP, on few k-points, with each threshold found to within 3%. Where surfaces are compared, each has one site, chosen for its few bonds to the host, and beside a foreign atom if any is. It needn't be the easiest site. A group's atoms all get the same velocity, and the threshold for a recoil of just one of them could be quite different. A sample was searched again in other functionals. Three thresholds in r²SCAN were checked against electron-beam damage. A threshold's largest part is the energy to free an atom, which was checked by 24 elements' cohesive energies, without zero-point or spin–orbit terms. In r²SCAN those are a mean of 0.36 eV (6%) off, and the differences between elements 0.51 eV (25%), of which 94% have the right sign. The three thresholds meet the marks that were set beforehand, but those differences miss theirs, of 20%, so a comparison between elemental solids is rough."], "members": [{"member": "Br from atom 66, with 1 bond to Si", "r²SCAN": 4.68}, {"member": "SiBr from atom 56, with 3 bonds to Si", "note": "A weaker kick tears the group apart, so this doesn't show how strongly its leading atom is held. Its own record lists doubts.", "r²SCAN": 18.2}]}, {"quantity": "the frozen removal energy, in eV", "methods_and_checks": ["In VASP, on few k-points. The energy to take the kicked atoms far away with every atom frozen, theirs and the slab's, as single points on the r²SCAN structure. The slab and the free atoms are each neutral, and each the lowest that a few starting spins led to. The other methods start from r²SCAN's electronic states, and only rVV10 has long-range dispersion. Nothing relaxes, so it's more than a desorption energy. It can't be measured."], "members": [{"member": "Br from atom 66, with 1 bond to Si", "r²SCAN": 3.68, "r²SCAN+rVV10": 3.81, "PBEsol": 3.88, "RPBE": 3.33, "HSE06": 3.62}, {"member": "SiBr from atom 56, with 3 bonds to Si", "note": "Its own record lists doubts.", "r²SCAN": 6.3, "r²SCAN+rVV10": 6.56, "PBEsol": 6.13, "RPBE": 5.33, "HSE06": 6.42}], "agreement": {"margin": 0.1, "all methods": {"on_each_member's_sign": {"agree": 2, "disagree": 0}, "on_each_pair's_order": {"agree": 1, "disagree": 0}}, "r²SCAN+rVV10 against r²SCAN": {"on_each_member's_sign": {"agree": 2, "disagree": 0}, "on_each_pair's_order": {"agree": 1, "disagree": 0}, "mean_difference": 0.195, "mean_absolute_difference_as_percent_of_the_mean_size": 3.9, "mean_absolute_difference_in_changes_between_members_as_percent_of_their_mean_size": 5.0}, "PBEsol against r²SCAN": {"on_each_member's_sign": {"agree": 2, "disagree": 0}, "on_each_pair's_order": {"agree": 1, "disagree": 0}, "mean_difference": 0.015, "mean_absolute_difference_as_percent_of_the_mean_size": 3.7, "mean_absolute_difference_in_changes_between_members_as_percent_of_their_mean_size": 14.1}, "RPBE against r²SCAN": {"on_each_member's_sign": {"agree": 2, "disagree": 0}, "on_each_pair's_order": {"agree": 1, "disagree": 0}, "mean_difference": -0.66, "mean_absolute_difference_as_percent_of_the_mean_size": 13.2, "mean_absolute_difference_in_changes_between_members_as_percent_of_their_mean_size": 23.7}, "HSE06 against r²SCAN": {"on_each_member's_sign": {"agree": 2, "disagree": 0}, "on_each_pair's_order": {"agree": 1, "disagree": 0}, "mean_difference": 0.03, "mean_absolute_difference_as_percent_of_the_mean_size": 1.8, "mean_absolute_difference_in_changes_between_members_as_percent_of_their_mean_size": 6.9}}}]}